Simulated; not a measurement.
{"formula": "EuPdCd", "space_group": "Pnma", "property": "Bader charges", "method": {"name": "r²SCAN, with Bader's analysis of the density", "program": "our DFT code", "known_error": "In our tests on over 100 crystals, our DFT code's and VASP's mean charges of an element differed by 0.01 e in the median, and by about 0.3 e at most, in perchlorates, where our DFT code's match a calculation with all the electrons."}, "notes": ["A Bader charge is not an oxidation state: in a salt it's usually smaller, and in an alloy it also counts how the atoms share the space.", "Our own script averages the atoms' charges, and gives any maximum of the density on a bond between two like atoms of a non-metal or metalloid to those atoms.", "Electrons between the atoms, as in an electride, count as an atom's unless the density has a maximum there.", "The remaining notes are on the crystal's structure and ground state.", "r²SCAN puts Eu's filled 4f levels too high, which narrows the gap of a compound of divalent Eu or closes it, and its volume can be 5% too small.", "r²SCAN can choose the wrong magnetic order in a metal."], "caution": "The crystal's structure or ground state is in some doubt; see the notes after the results.", "structure": {"cell": {"a": 7.41, "b": 4.372, "c": 8.645}, "sites": [["Eu", "4c", 0.0361, 0.25, 0.181], ["Pd", "4c", 0.2609, 0.25, 0.8725], ["Cd", "4c", 0.1402, 0.25, 0.5619]], "relaxed_in": "r²SCAN", "starting_structure": "a measured one from the Crystallography Open Database"}, "values": {"mean_charges_e": {"Eu": 1.27, "Pd": -1.12, "Cd": -0.14}, "mean_basin_volumes_Å3": {"Eu": 20.9, "Pd": 26.1, "Cd": 23.1}}, "ground_state": {"method": "r²SCAN", "program": "our DFT code", "energy_above_hull_meV_per_atom": 0, "magnetic_order": "ferromagnetic"}, "repeats": [{"of": "Bader's analysis", "report": ["The program critic2 divided VASP's r²SCAN density of our DFT code's structure among the atoms by Bader's method.", "Bader charges, in e, as each element's mean: Eu +1.26, Pd −1.11 and Cd −0.15."]}], "notes_on_the_results": {"notes": ["The remaining notes are on the crystal's structure and ground state.", "Learned potentials relaxed some other structures of this formula and put them higher, and DFT didn't calculate them, so one may still be lower."]}, "run_times": {"this_property": ["Our DFT code, r²SCAN single point with Bader charges (12 atoms, 360 k-points, spin-polarised): 2.0 min on 16 vCPUs (AMD EPYC)."]}}